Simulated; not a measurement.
{"formula": "Ca3Y", "space_group": "P4/nmm", "property": "magnetic moments under pressure", "method": {"name": "r²SCAN, from cells of slightly less and more volume with the shape and atoms relaxed, at 0 K", "program": "dft", "known_error": "In our tests of r²SCAN on three strongly magnetic metals, the net moment's fall with pressure was within 12% of the measured one in two of them, but three times too small in YFe₂, and in 29 crystals whose d ln m/d ln V was 1 or more, another meta-GGA found no magnetic order in half, and typically differed by a factor of two in the rest."}, "notes": ["The remaining notes are on the crystal's structure and ground state.", "r²SCAN can give a metal moments that are too large, or that the real one lacks, and can choose the wrong order."], "caution": "Some of these results are doubtful; see the notes after them.", "structure": {"origin_choice": 2, "cell": {"a": 3.877, "c": 21.485}, "sites": [["Ca", "2c", 0.25, 0.25, 0.0662], ["Ca", "2c", 0.25, 0.25, 0.33], ["Ca", "2c", 0.25, 0.25, 0.8018], ["Y", "2c", 0.25, 0.25, 0.5495]], "relaxed_in": "r²SCAN", "starting_structure": "a calculated one from the Alexandria database"}, "values": {"log_moment_slope_with_log_volume": 0.75, "hydrostatic_bulk_modulus_GPa": 21.4}, "ground_state": {"method": "r²SCAN", "program": "dft", "energy_above_hull_meV_per_atom": 36, "magnetic_order": "ferromagnetic", "kind_of_order_is_decided_in_this_method": false}, "notes_on_the_results": {"notes": ["With 2% less and more volume (steps of 0.02 in ln V), and the shape and atoms relaxed, in the same magnetic order, the pressure changes by +0.44 and −0.41 GPa, which is a bulk modulus of 21.4 GPa. Each 1% of volume changes a by 0.31% and c by 0.37%.", "The integral of the spin density's size, which is 0.19 μB per atom, changes by −1.27% when squeezed and by +1.72% when stretched, so d ln m/d ln V is 0.75. The net moment changes by −0.003 and +0.005 μB per formula unit.", "Its elastic constants didn't settle whether the structure is mechanically stable, and these results are for it with its symmetry kept.", "The remaining notes are on the crystal's structure and ground state.", "The magnetic order is undecided, since the lowest states are too close to rank with confidence."]}, "run_times": {"this_property": ["r²SCAN relaxation in a fixed cell, 7 runs (8 atoms, 324 k-points, spin-polarised): from 22 s (1 step) to 71 s (3 steps) on 16 vCPUs, summing to 4.9 min."]}}